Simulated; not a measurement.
{"formula": "Pd8Bi2As", "space_group": "C2/m", "property": "plasma frequency and Fermi velocity", "method": {"name": "r²SCAN", "program": "The DFT code and BoltzTraP2 26.3.1", "known_error": "In our tests on 28 metals, its plasma frequencies missed the measured ones by 13% in the median and were mostly too high, most of all in the magnets Fe and FeSn, at 1.7 and 2.6 times the measured."}, "notes": ["BoltzTraP2 interpolated the bands from 2507 irreducible k-points. The sums over the Fermi surface are at 300 K, without spin–orbit coupling. The plasma frequency is Drude's, unscreened. All electrons are taken to have one mean free path λ, which isn't calculated. Correlations that make electrons heavier are left out."], "structure": {"cell": {"a": 14.985, "b": 4.458, "c": 5.763, "beta": 102.04}, "sites": [["Pd", "4i", 0.0842, 0, 0.4148], ["Pd", "4i", 0.1515, 0, 0.9127], ["Pd", "4i", 0.332, 0, 0.797], ["Pd", "4i", 0.4786, 0, 0.2328], ["Bi", "4i", 0.3017, 0, 0.3192], ["As", "2a", 0, 0, 0]], "relaxed_in": "r²SCAN", "starting_structure": "a calculated one from the Alexandria database"}, "values": {"plasma_frequency_eV": 4.04, "rms_fermi_velocity_1e5_m_per_s": 4.86, "resistivity_times_mean_free_path_1e-16_ohm_m2": 15.6, "lowest_plasma_frequency_eV": 3.12, "highest_plasma_frequency_eV": 4.46, "resistivity_times_mean_free_path_along_best_axis_1e-16_ohm_m2": 12.7, "resistivity_times_mean_free_path_along_worst_axis_1e-16_ohm_m2": 24.9}, "ground_state": {"method": "r²SCAN", "program": "dft", "energy_above_hull_meV_per_atom": 37, "magnetic_order": "none"}, "notes_on_the_results": {"notes": ["The plasma frequency is 4.46 eV along b, 4.41 at 9° from the normal to the ab plane and 3.12 at 9° from a, with a root mean square of 4.04. On their own k-mesh, these sums have 0.45 states per eV and atom at the Fermi level.", "The resistivity times λ is 12.7 × 10⁻¹⁶ Ω m² at 9° from the normal to the ab plane, 13.6 along b and 24.9 at 9° from a, with a harmonic mean of 15.6.", "The remaining notes are on the crystal's structure and ground state.", "Another structure of this formula, one built by analogy with a form of Pt₈In₂As, in space group P4/mmm, lies 31 meV per atom below the crystal."]}, "run_times": {"this_property": ["r²SCAN single point with band energies, 9 runs (11 atoms, 270 k-points): from 25 s (bands at 353 k-points) to 72 s (bands at 835 k-points) on 16 vCPUs (Intel Xeon), summing to 7.2 min.", "BoltzTraP2, band interpolation and Boltzmann transport, 4 runs (11 atoms, 5 bands): from 3 s (109 irreducible k-points) to 31 s (2,507 irreducible k-points) on 4 vCPUs (AMD EPYC), summing to 46 s.", "Together these used 2.0 vCPU-hours."]}}